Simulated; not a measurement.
{"fragment": "SiF3", "formula": "SiF3", "covered_by": "Si*, 18 in the cell, or 14.5 a nm²", "face": "tetragonal WSi₂(112)", "about": "Part of a network of reactions for the thermal atomic layer deposition of WSi2 on itself. The slab was cut from the crystal at rev-vdW-DF2's lattice (a = 3.226, c = 7.858 Å), and is 8.4 Å thick, with its lowest 57% of atoms held and Si outermost. In rev-vdW-DF2 it had the lowest surface energy of 19 endings of 9 low-index faces that aren't polar, each in its smallest cell, at chemical potentials midway between those of the film's equilibria with its two neighbouring solids. In rev-vdW-DF2's tests of this slab with Cl, CO and an adatom, a finer k-mesh than the energies' moved an energy of adsorption by up to 0.005 eV (0.3%), a wider cell (where the site was the same) by 0.04 eV (2.4%), and more held layers by 0.09 eV (5.5%), where the percentages are of those energies' mean size. Its outer atoms shift off their symmetric places, in patterns that lie within 0.02 eV a cell of one another. The film is taken to be this form of the crystal, though it may grow in another, or be amorphous.", "method": "Plane-wave PAW DFT in our DFT code. rev-vdW-DF2 made the structures and vibrations, from starts that learned potentials proposed, and r²SCAN+rVV10, optB88-vdW and RPBE are single points on those structures. optB88-vdW is close kin to rev-vdW-DF2, so their agreement shows little. RPBE has no dispersion, so it binds large fragments too weakly, to the slab and to each other. A star marks what is adsorbed. Energies are electronic, with no zero-point energy unless they say so. PET-MAD ran with D3 dispersion. The slab is W24Si60, with its lowest 48 atoms held, in a cell of 1.24 nm² by 27.5 Å, with a dipole correction. Its k-mesh is 2×2 shifted for structures and 3×3 for energies, which are extrapolated from a Gaussian smearing of 0.2 eV. Each energy had a search for lower electronic states. rev-vdW-DF2's also tested for a magnet, and the other methods have spin only where it found one. In a bond or a structure the slab's atoms are marked (s) and the layer's (l), and z is from the slab's highest atom under the layer alone. Atoms count as bonded within 1.22 times the sum of their covalent radii plus 0.1 Å, and hollows of different stacking aren't told apart. Wavenumbers are with the slab held still, so by the reduced mass the stretch of a bond to one of its atoms is too low, by up to about half where that atom is much the lighter. The layer is held still too, so the stretch of a heavy atom's bond to one of its light atoms can be several times too low. The layer serves as the surface. Its atoms stay near their places in the lowest arrangement found in which all touch the slab, and none of the slab's moves by over about 1.8 Å. Each energy is taken against that layer alone. Whatever the equation names is added to the whole layer. Whether such a layer would form, or last at a process's temperature, isn't tested here.", "the_layer_alone_in_rev-vdW-DF2": {"copies_by_their_bonds": {"Si to 1 Si": 7, "Si to 2 Si and 1 W": 6, "Si to 2 Si": 2, "Si to 1 Si and 1 W": 1, "Si to 3 Si and 1 W": 1, "Si to 3 Si": 1}, "contacts_of_bonding_length_between_copies": {"Si–Si": 27}, "it_rebuilds_the_face": "It moves atoms of the slab by up to about 1.4 Å."}, "known_errors": ["Against 9 binding energies of H, O and small molecules on Ru, Rh and Ir, derived from measurements, the mean absolute error was 0.33 eV (29% of the mean size) in rev-vdW-DF2, 0.49 (43%) in r²SCAN+rVV10, 0.33 (29%) in optB88-vdW and 0.29 (25%) in RPBE. In rev-vdW-DF2, all of them were too strong. RPBE's error is mostly that of NH₃ and two alkanes, which it binds too weakly or not at all. In rev-vdW-DF2, 7 differences between them of over 0.2 eV (0.61 on average) were 25% off, and 100% had the right sign. So rev-vdW-DF2 missed our pass mark (0.2 eV and 25%, with differences under 50% off and 85% right in sign). Trends between faces are barely tested. No measured case had a halogen, a precursor or a large ligand, or was on Mo or a compound.", "That check is of clean faces. Among spectators only two values were checked, water's binding among O on Ru and CO's barrier to burning among O on Rh (with 0.44 of a layer, against the measured 0.5), and the mean absolute error was 0.18 eV (20% of the mean size) in rev-vdW-DF2, 0.33 (37%) in r²SCAN+rVV10, 0.18 (21%) in optB88-vdW and 0.27 (30%) in RPBE. These are too few for a pass.", "A lower arrangement may exist. A fragment that is no step's reactant has seldom had such a start.", "Of 161 random states and tops on covered faces, a search twice as long from another seed found one lower by over 0.1 eV for 29 (18%), by 1.12 eV at most, and only a higher one for 25. It found one for 1 of the 2 that had none.", "In 14 random cases with no spin in the narrower cells, VASP's r²SCAN+rVV10 gave the saddles' heights over their two ends within 0.008 eV of this program's on average (1.0% of their mean size), and 0.04 eV at worst."], "search": "The learned potential PET-MAD relaxed 112 starts, and then 64 changes to the lowest. Another learned potential relaxed the lowest again, with more starts. DFT relaxed 4 of the proposed structures.", "reaction": "3 HF(g) + SiH4(g) → SiF3* + 3.5 H2(g)", "its_energy_eV": {"covered": {"rev-vdW-DF2": -4.67, "r²SCAN+rVV10": -5.04, "optB88-vdW": -4.9, "RPBE": -3.85, "range": "1.19 eV, 26% of their mean size (0.37 eV without RPBE)", "signs": "agree"}, "clean": {"rev-vdW-DF2": -4.65, "r²SCAN+rVV10": -4.99, "optB88-vdW": -4.85, "RPBE": -3.98}}, "rise_from_the_clean_face_eV": {"rev-vdW-DF2": -0.02, "r²SCAN+rVV10": -0.06, "optB88-vdW": -0.05, "RPBE": 0.13, "range": "0.19 eV, of values near zero (0.04 eV without RPBE)", "signs": "differ, but only by RPBE's"}, "in_rev-vdW-DF2": {"bonded": "Si to 1 Si", "bonded_on_the_clean_face": "Si to 1 Si", "bonds_to_the_slab_Å": {"Si2–Si(l)": [2.34]}, "own_bonds_Å": {"F1–Si2": 1.6, "Si2–F3": 1.6, "Si2–F4": 1.6}, "bader_charge_e": -0.31, "bader_charges_e": {"F1": -0.86, "Si2": 2.25, "F3": -0.86, "F4": -0.85}, "work_function_eV": {"the_layer_alone": 4.77, "with_it": 5.09}, "wavenumbers_cm-1": "28 38 48 145 152 161 285 299 430 785 885 891", "structure_Å": "F1 0.00 0.00 4.34; Si2 1.56 0.17 4.01; F3 1.93 1.70 4.27; F4 2.33 -0.66 5.14; Si(l) 2.19 -0.67 1.92"}, "doubts": ["Some of these results are doubtful; see the notes after them."], "notes_on_the_results": {"doubts": ["In rev-vdW-DF2 2 of 4 starts of SiF3* didn't stay as they were. The lowest of those moved an atom of the surface by 1.8 Å, 0.23 eV above the given state."]}, "run_times": ["a search for a fragment's layers with the learned potential PET-MAD (113 atoms): 3,032 s on 16 vCPUs (AMD EPYC).", "anneals by molecular dynamics, and relaxations with a learned potential, and not DFT (102 atoms): 103 s on one shared H100.", "relaxations with a learned potential, and not DFT, 2 runs (102 to 106 atoms): 2 to 23 s each on one shared H100.", "rev-vdW-DF2 relaxation of a slab in our DFT code, 9 runs (102 to 106 atoms): 54 to 217 s each on 16 vCPUs (AMD EPYC, Intel Xeon).", "rev-vdW-DF2 single point on a slab in our DFT code, with a search for lower electronic states, 4 runs (102 to 106 atoms): 28 to 917 s each on 16 vCPUs (AMD EPYC, Intel Xeon).", "a search for a fragment's poses with the learned potential PET-MAD (106 atoms): 619 s on 16 vCPUs (AMD EPYC).", "r²SCAN+rVV10 single point on a slab in our DFT code, with a search for lower electronic states, 2 runs (102 to 106 atoms): 143 to 154 s each on 16 vCPUs (AMD EPYC).", "optB88-vdW single point on a slab in our DFT code, with a search for lower electronic states, 2 runs (102 to 106 atoms): 37 to 45 s each on 16 vCPUs (AMD EPYC).", "RPBE single point on a slab in our DFT code, with a search for lower electronic states, 2 runs (102 to 106 atoms): 36 to 51 s each on 16 vCPUs (AMD EPYC).", "rev-vdW-DF2 force constants of an adsorbate by finite differences in our DFT code (106 atoms): 496 s on 16 vCPUs (AMD EPYC)."]}